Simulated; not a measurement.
{"formula": "Sr5Ca3Mn4Fe4O24", "space_group": "Cm", "property": "band gap", "method": {"name": "HSE06, without phonons or spin–orbit coupling", "program": "dft", "known_error": "In our tests HSE06 and r²SCAN disagreed on which magnets are half-metals, as on Co₂MnSi and Co₂FeSi, and we have no test of one spin's gap against measurement."}, "notes": ["HSE06 exaggerates a metal's splitting of the spins, and can make a half-metal of one that really has no such gap, or no moments.", "The calculation keeps the crystal's symmetry, so it could miss a gap that needs orbitals or charges to order, or atoms to pair.", "The remaining notes are on the crystal's structure and ground state.", "r²SCAN+U can choose the wrong magnetic order, or give one to a crystal that really has none."], "caution": "The crystal's structure or ground state is in some doubt; see the notes after the results.", "values": {"band_gap_eV": 0.0, "gap_of_one_spin_eV": 2.17, "sizes_of_the_largest_moments_within_atomic_spheres_μB": {"Fe": 3.6, "Mn": 2.77}}, "structure": {"cell": {"a": 10.816, "b": 10.743, "c": 7.58, "beta": 90.01}, "sites": [["Sr", "2a", 0.0011, 0, -0.0006], ["Sr", "2a", -0.0001, 0, 0.4979], ["Sr", "2a", 0.5, 0, 0], ["Sr", "4b", 0.2483, 0.2501, -0.0005], ["Ca", "2a", 0.4975, 0, 0.4968], ["Ca", "4b", 0.2494, 0.2482, 0.4967], ["Mn", "2a", 0.2499, 0, 0.252], ["Mn", "2a", 0.25, 0, 0.7457], ["Mn", "4b", 0.4994, 0.2492, 0.2518], ["Fe", "2a", 0.748, 0, 0.2516], ["Fe", "2a", 0.7475, 0, 0.7459], ["Fe", "4b", 0.4994, 0.2492, 0.7458], ["O", "2a", 0.2685, 0, -0.0009], ["O", "2a", 0.2296, 0, 0.4979], ["O", "2a", 0.7232, 0, 0.502], ["O", "2a", 0.7674, 0, 0.995], ["O", "4b", 0.1226, 0.3749, 0.2319], ["O", "4b", 0.1244, 0.3769, 0.7666], ["O", "4b", 0.1253, 0.1249, 0.2321], ["O", "4b", 0.1251, 0.1247, 0.7642], ["O", "4b", 0.3698, 0.3733, 0.7225], ["O", "4b", 0.3742, 0.1242, 0.7179], ["O", "4b", 0.3744, 0.1242, 0.2792], ["O", "4b", 0.3722, 0.3713, 0.2742], ["O", "4b", 0.5265, 0.2474, 0.4975], ["O", "4b", 0.4816, 0.2495, -0.0004]], "relaxed_in": "r²SCAN+U (U = 1.7 eV on Mn and 2.5 eV on Fe)", "starting_structure": "a calculated one from the Materials Project"}, "ground_state": {"method": "r²SCAN+U", "program": "dft", "energy_above_hull_meV_per_atom": 34, "band_gap_eV": 0.0, "magnetic_order": "ferrimagnetic"}, "notes_on_the_results": {"notes": ["It is a half-metal in HSE06: the minority spin has a gap of 2.17 eV, with the Fermi level about 0.5 eV above the gap's lower edge.", "In r²SCAN+U it isn't a half-metal.", "The remaining notes are on the crystal's structure and ground state.", "The crystal comes out as a metal with its U, which suits insulators: a U favours moments, and an order of charges or orbitals that would open a gap can be missed."]}, "run_times": {"this_property": ["HSE06 single point with band energies, 2 runs (40 atoms, 32 k-points, bands at 6 k-points, spin-polarised): 2.9 to 3.8 min each on 32 vCPUs (AMD EPYC).", "PBEsol+U single point, 6 runs (40 atoms, 8 k-points, spin-polarised): 22 to 39 s each on 4 vCPUs (AMD EPYC), summing to 3.3 min.", "PBEsol+U search for the lowest filling of the orbitals (40 atoms, 8 k-points, spin-polarised, light settings): 34 s on 4 vCPUs (AMD EPYC).", "Together these used 3.8 vCPU-hours."]}}